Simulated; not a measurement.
{"series": "Capture at the (+4/+3) level of C on an anion's site, in several hosts", "what_changes": "the host", "about": "These values are gathered from the members' own records, and the series may have further members that aren't given here. A pair of members is compared in the methods that have both. The methods disagree on it if two put it in opposite orders, each by more than any stated margin, and it's otherwise too close to tell if one is within that margin. Signs are counted likewise. A percentage is null where the mean size is within the margin. Agreement between methods doesn't show that they're right.", "quantities": [{"quantity": "the level above the valence band, in eV"}, {"quantity": "the mean of the two charges' relaxation energies, in eV", "methods_and_checks": ["DFT, in supercells of 120 to 224 sites, with the screened hybrid HSE06, r²SCAN with 1/ε∞ of exact exchange (DD-r²SCAN), the middle-range hybrid HISS and plain r²SCAN. Each has its own band edges and its own curves, along the line between the two charges' minima. A small v is a vacancy. These missed their lab check: 20 in HSE06, mostly in GaN, were too large by 0.17 eV on average (53% of their mean), as an offset and not a factor, though changes within a host were good to 28%."], "members": [{"member": "C_O in wurtzite ZnO", "note": "+3 is never the stable charge. Its own record has further notes. HSE06's, DD-r²SCAN's, HISS's and r²SCAN's rest on an extended curve.", "HSE06": 1.15, "DD-r²SCAN": 1.17, "HISS": 1.26, "r²SCAN": 1.0}, {"member": "C_O in monoclinic ZrO₂", "note": "It lies on site 2 of O's 2 kinds (3 Zr at a mean 2.09 Å in the crystal). Its own record has further notes. In C_O(+4), C has left its site. In C_O(+3), C has left its site.", "HSE06": 1.25, "DD-r²SCAN": 1.3, "HISS": 1.4, "r²SCAN": 1.13}, {"member": "C_N in wurtzite AlN", "note": "+3 is never the stable charge. Its own record has further notes. In C_N(+4), C has left its site.", "HSE06": 1.26, "DD-r²SCAN": 1.35, "HISS": 1.41, "r²SCAN": 1.17}, {"member": "C_O in rock-salt MgO", "note": "+3 is never the stable charge. Its own record has further notes. In C_O(+4), C has left its site. In C_O(+3), C has left its site.", "HSE06": 2.49, "DD-r²SCAN": 2.7, "HISS": 2.72, "r²SCAN": 2.45}, {"member": "C_O in α-Al₂O₃", "note": "Its own record has further notes. In C_O(+4), C has left its site. In C_O(+3), C has left its site.", "HSE06": 1.81, "DD-r²SCAN": 1.96, "HISS": 1.96, "r²SCAN": 1.65}], "agreement": {"margin": 0.03, "all methods": {"on_each_member's_sign": {"agree": 5, "disagree": 0}, "on_each_pair's_order": {"agree": 9, "disagree": 0, "too_close_to_tell": 1}}, "DD-r²SCAN against HSE06": {"on_each_member's_sign": {"agree": 5, "disagree": 0}, "on_each_pair's_order": {"agree": 9, "disagree": 0, "too_close_to_tell": 1}, "mean_difference": 0.104, "mean_absolute_difference_as_percent_of_the_mean_size": 6.5, "mean_absolute_difference_in_changes_between_members_as_percent_of_their_mean_size": 14.8}, "HISS against HSE06": {"on_each_member's_sign": {"agree": 5, "disagree": 0}, "on_each_pair's_order": {"agree": 9, "disagree": 0, "too_close_to_tell": 1}, "mean_difference": 0.158, "mean_absolute_difference_as_percent_of_the_mean_size": 9.9, "mean_absolute_difference_in_changes_between_members_as_percent_of_their_mean_size": 7.4}, "r²SCAN against HSE06": {"on_each_member's_sign": {"agree": 5, "disagree": 0}, "on_each_pair's_order": {"agree": 9, "disagree": 0, "too_close_to_tell": 1}, "mean_difference": -0.112, "mean_absolute_difference_as_percent_of_the_mean_size": 7.0, "mean_absolute_difference_in_changes_between_members_as_percent_of_their_mean_size": 9.3}}}, {"quantity": "the classical barrier to capturing an electron, in eV, where the level is in the gap and the curves give one under 2.5", "methods_and_checks": ["DFT, in supercells of 120 to 224 sites, with the screened hybrid HSE06, r²SCAN with 1/ε∞ of exact exchange (DD-r²SCAN), the middle-range hybrid HISS and plain r²SCAN. Each has its own band edges and its own curves, along the line between the two charges' minima. A small v is a vacancy. These missed their lab check: half of 16 in HSE06 were 0.12 to 2.3 eV where the measured activation energy is under 0.09, so a high one doesn't show that the real capture is slow."], "members": [{"member": "C_O in wurtzite ZnO", "note": "+3 is never the stable charge. Its own record has further notes. HSE06's, DD-r²SCAN's, HISS's and r²SCAN's rest on an extended curve.", "HSE06": 0.0, "DD-r²SCAN": 0.07, "HISS": 0.04, "r²SCAN": 0.0}, {"member": "C_O in monoclinic ZrO₂", "note": "It lies on site 2 of O's 2 kinds (3 Zr at a mean 2.09 Å in the crystal). Its own record has further notes. In C_O(+4), C has left its site. In C_O(+3), C has left its site. HSE06's, HISS's and r²SCAN's rest on an extended curve."}, {"member": "C_N in wurtzite AlN", "note": "+3 is never the stable charge. Its own record has further notes. In C_N(+4), C has left its site. HSE06's is over 2.5."}, {"member": "C_O in rock-salt MgO", "note": "+3 is never the stable charge. Its own record has further notes. In C_O(+4), C has left its site. In C_O(+3), C has left its site. HSE06's rests on an extended curve.", "HSE06": 0.0}, {"member": "C_O in α-Al₂O₃", "note": "Its own record has further notes. In C_O(+4), C has left its site. In C_O(+3), C has left its site. HSE06's is over 2.5."}]}, {"quantity": "the classical barrier to capturing a hole, in eV, where the level is in the gap and the curves give one under 2.5", "methods_and_checks": ["DFT, in supercells of 120 to 224 sites, with the screened hybrid HSE06, r²SCAN with 1/ε∞ of exact exchange (DD-r²SCAN), the middle-range hybrid HISS and plain r²SCAN. Each has its own band edges and its own curves, along the line between the two charges' minima. A small v is a vacancy. These missed their lab check: half of 16 in HSE06 were 0.12 to 2.3 eV where the measured activation energy is under 0.09, so a high one doesn't show that the real capture is slow."], "members": [{"member": "C_O in wurtzite ZnO", "note": "+3 is never the stable charge. Its own record has further notes.", "HSE06": 0.01, "DD-r²SCAN": 0.08, "HISS": 0.08}, {"member": "C_O in monoclinic ZrO₂", "note": "It lies on site 2 of O's 2 kinds (3 Zr at a mean 2.09 Å in the crystal). Its own record has further notes. In C_O(+4), C has left its site. In C_O(+3), C has left its site.", "r²SCAN": 0.09}, {"member": "C_N in wurtzite AlN", "note": "+3 is never the stable charge. Its own record has further notes. In C_N(+4), C has left its site.", "DD-r²SCAN": 0.03, "HISS": 0.05}, {"member": "C_O in rock-salt MgO", "note": "+3 is never the stable charge. Its own record has further notes. In C_O(+4), C has left its site. In C_O(+3), C has left its site.", "HSE06": 0.0, "HISS": 0.03}, {"member": "C_O in α-Al₂O₃", "note": "Its own record has further notes. In C_O(+4), C has left its site. In C_O(+3), C has left its site.", "HSE06": 0.01, "DD-r²SCAN": 0.06, "HISS": 0.01}]}]}